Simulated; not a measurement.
{"formula": "EuAg2Te2", "space_group": "P-3m1", "property": "orbital make-up of the electronic states", "method": {"name": "r²SCAN+rVV10, with Löwdin's projections of the states", "program": "our DFT code", "known_error": "In our tests on 61 crystals, our DFT code and VASP agreed within 0.05 eV on a centre and 1 point on a share nine times in ten, but another choice of orbitals often changes a share by 10 to 60% of itself, and typically moves a centre by 0.1 eV, or by 0.3 for an early metal's d and 0.7 for a metal's p."}, "notes": ["Our DFT code projects the states on free atoms' orbitals, made orthogonal by Löwdin's method, and our own script averages over energy, so counts and shares are approximate.", "A shell's centre is the mean energy of the middle 80% of its filled states, over all its element's atoms, and its marks are the means around their 10% and 90% points. Its count includes its share of the bonds, so a formally empty shell has one too.", "Energies are from the valence-band top, and states are counted down to −12 eV, or −17 for Eu 5d, Te 5s and Te 5p. A shell may have gaps between its marks, so its centre is a mean and needn't be a level. Weight in a distant band can pull a mark far out, and the centre too.", "The shares of the highest filled and the lowest empty state are means over any states that are degenerate with them. Those within 0.3 eV can differ, since a flatter band nearby can outweigh that state.", "The d shell of Eu is wide enough to take in part of the neighbours' states, so its weight in the filled states can be too high.", "These states are calculated without spin–orbit coupling, which would split Eu 4f and Te 5p, and could mix or swap the make-up of the band edges.", "The remaining notes are on the crystal's structure and ground state.", "r²SCAN can make the volume of a compound of divalent Eu 5% too small.", "r²SCAN puts europium's filled 4f states too high, so the real gap may be much wider than r²SCAN's.", "The ground state's two gaps alone don't show whether spin–orbit coupling has inverted the bands.", "With spin–orbit coupling a gap in r²SCAN+rVV10 is usually too narrow, unless the bands are inverted, so it needn't be nearer the real one than the gap without.", "r²SCAN+rVV10 can choose the wrong magnetic order, or give one to a crystal that really has none."], "caution": "Some of these results are doubtful; see the notes after them.", "values": {"filled_shells": {"Ag 4d": {"electrons_per_atom": 9.8, "centre_eV": -5.2, "lower_mark_eV": -5.9, "upper_mark_eV": -3.6}, "Eu 5d": {"electrons_per_atom": 1.5, "centre_eV": null, "lower_mark_eV": null, "upper_mark_eV": -2.0}, "Eu 4f": {"electrons_per_atom": 7.0, "centre_eV": -0.31, "lower_mark_eV": -0.4, "upper_mark_eV": -0.2}, "Te 5s": {"electrons_per_atom": 1.7, "centre_eV": -12.34, "lower_mark_eV": -12.6, "upper_mark_eV": -10.3}, "Te 5p": {"electrons_per_atom": 4.7, "centre_eV": -3.79, "lower_mark_eV": -5.9, "upper_mark_eV": -2.0}}, "shares_within_0.3_eV_of_the_valence_band_top_percent": {"Eu 4f": 96, "Te 5p": 2, "Eu 5d": 1, "the rest": 1}, "shares_within_0.3_eV_of_the_conduction_band_bottom_percent": {"Te 5s": 29, "Te 5p": 9, "Eu 5d": 5, "Eu 4f": 2, "the rest": 54}, "shares_of_the_highest_filled_state_percent": {"Eu 4f": 77, "Te 5p": 19, "Ag 4d": 3}, "shares_of_the_lowest_empty_state_percent": {"Te 5s": 36, "Eu 5d": 2, "Te 5p": 2, "the rest": 60}, "other_spins_edge_below_the_valence_band_top_eV": 1.13, "other_spins_edge_above_the_conduction_band_bottom_eV": 0.17, "top_and_bottom_have_opposite_spins": false}, "structure": {"cell": {"a": 4.633, "c": 7.537}, "sites": [["Ag", "2d", "1/3", "2/3", 0.3769], ["Eu", "1a", 0, 0, 0], ["Te", "2d", "1/3", "2/3", 0.757]], "relaxed_in": "r²SCAN+rVV10", "starting_structure": "a calculated one from the Alexandria database"}, "ground_state": {"method": "r²SCAN+rVV10", "program": "our DFT code", "energy_above_hull_meV_per_atom": 15, "magnetic_order": "ferromagnetic", "kind_of_order_is_decided_in_this_method": false}, "notes_on_the_results": {"notes": ["Part of Eu 5d lies far down, among the s bands, which pull its lower mark down to −12.3 eV, and can pull its centre too, which comes out at −4.67 eV, so neither is given as a value.", "At the conduction-band bottom the band is so light that few k-points lie near it, so the shares within 0.3 eV of it may be off by 10 points.", "The rest of the states lies in shells that aren't named, such as most elements' outer s, or in no orbital, as between the atoms. At the conduction-band bottom it is so large that the named shells are a poor description. Most metals' empty p shells aren't projected on, so their neighbours' counts and shares take in part of that weight.", "The remaining notes are on the crystal's structure and ground state.", "Learned potentials relaxed some other structures of this formula and put them higher, and DFT didn't calculate them, so one may still be lower.", "The magnetic order is undecided, since the lowest states are too close to rank with confidence.", "The gap depends on the order: in r²SCAN+rVV10 and on the same k-points, another state, with opposed spins and no net moment, has a gap that is 0.13 eV wider."]}, "run_times": {"this_property": ["Our DFT code, r²SCAN+rVV10 single point with density of states (5 atoms, 196 k-points, 1,568-point k-mesh for the density of states, spin-polarised): 34 s on 16 vCPUs (Intel Xeon)."]}}